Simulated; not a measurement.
{"material": "amorphous Hf₅₅Al₂₅Si₁₃Ti₇ oxide", "family": "amorphous high-κ oxides", "design": {"base": "Hf", "second": "Al", "second_percent": 25, "third": "Si", "third_percent": 13, "fourth": "Ti", "fourth_percent": 7, "nitrogen": 0}, "nominal_atomic_percent": {"Al": 8.7, "Hf": 19.13, "O": 65.22, "Si": 4.52, "Ti": 2.43}, "method": "One cell of this glass, which learned potentials quenched from the melt and DFT then relaxed. One cell's values scatter about the glass's. Springs kept the hot anions from pairing. So fast a quench leaves more disorder than a real glass has, and the composition may really crystallise or unmix. VASP then calculated the cells in r²SCAN+rVV10 at one k-point, without spin. A cell counts as relaxed if no force is over 0.15 eV/Å. A learned potential proposes how the ions follow a strain or a field, and directions in which it slides are pinned. That can leave one cell's modulus a fifth too high. The moduli are Voigt's averages, an upper bound. Neighbours are counted within 1.32 times the cation's usual distance to its three nearest anions, and their means are over the cations. The mean bond length averages each kind of bond's median. The formation energy is from the elements' crystals and molecules, whose runs had their own cutoff and k-meshes, with no correction. The electrons' responses are plain r²SCAN's. The spectrum is of independent electrons on a finer mesh, with the empty bands raised by HSE06's shift. Tauc's line is fitted where α is 30,000 to 200,000 per cm, and no gap is given where it ends well below the cells' lowest transitions. The index is at 633 nm, from ε∞ in a finite field, with that spectrum's dispersion.", "check_against_measurements": {"summary": "Against measurements on dense films and bulk glasses of oxides and oxynitrides, this method's mean error, and its root-mean-square error in a change, were: density 1% low and 5% (45 cases); Young's modulus 18% low and 21% (29 cases); index 1% high and 3% (34 cases); dielectric constant κ 3% low and 37% (76 cases); Tauc gap 13% low and 23% (31 cases, and 1 with no value). Over amorphous materials of all sorts, they were 1% high and 2% for 50 bond lengths, and 1% high and 13% for 53 coordination numbers. No formation energy or thermal conductivity was compared.", "properties": {"density": {"bar": "met", "least_change_taken_as_resolved": "12%"}, "Young's modulus": {"bar": "missed, with an error in a change of 21% (23% among films), against a bar of 11% and 64% for predicting no change", "least_change_taken_as_resolved": "26%"}, "refractive index": {"bar": "missed, with an error in a change of 4.1% among films, against a bar of 3.5% and 19% for predicting no change", "least_change_taken_as_resolved": "7%"}, "dielectric constant κ": {"bar": "missed, with an error in a change of 37% (45% among films), against a bar of 15% and 90% for predicting no change", "least_change_taken_as_resolved": "57%"}, "Tauc gap": {"bar": "missed, with an error in a change of 23%, against a bar of 9% and 39% for predicting no change", "least_change_taken_as_resolved": "26%"}, "mean bond length": {"bar": "missed, with an error in a change of 2.7% among films, against a bar of 2% and 22% for predicting no change", "least_change_taken_as_resolved": "4%"}, "mean coordination number": {"bar": "missed, with an error in a change of 13% (15% among films), against a bar of 10% and 69% for predicting no change", "least_change_taken_as_resolved": "17%"}}}, "atoms_in_the_cell": {"Al": 10, "Hf": 19, "O": 65, "Si": 4, "Ti": 2}, "density_g_per_cm3": 7.069, "youngs_modulus_gpa": 157.769, "mean_coordination": 5.743, "mean_bond_length_angstrom": 2.009, "formation_energy_ev_per_atom": -3.481, "bulk_modulus_gpa": 125.895, "shear_modulus_gpa": 61.097, "failures": [], "structure_from_the_learned_potential": {"cubic_cell_side_angstrom": 10.495, "positions_angstrom": {"Al": [[7.8, 4.469, 8.181], [7.666, 6.609, 9.905], [7.465, 0.002, 5.421], [1.948, 0.725, 7.782], [10.367, 0.004, 5.746], [3.402, 8.463, 8.526], [5.758, 8.056, 0.88], [0.591, 6.501, 9.729], [4.236, 0.299, 6.467], [6.564, 2.941, 4.493]], "Hf": [[1.201, 7.443, 4.306], [9.404, 5.106, 4.904], [4.822, 8.641, 3.431], [3.816, 5.352, 4.795], [4.338, 3.69, 7.658], [4.432, 0.692, 10.086], [8.19, 8.141, 3.835], [8.983, 7.168, 7.334], [2.404, 8.444, 0.84], [9.494, 2.05, 3.402], [6.456, 5.512, 2.589], [1.481, 4.991, 2.125], [3.712, 2.543, 2.393], [6.849, 0.72, 2.229], [9.739, 1.289, 8.523], [5.822, 3.928, 0.146], [9.237, 3.524, 0.605], [1.78, 3.141, 9.681], [6.71, 1.669, 7.673]], "O": [[1.402, 6.703, 1.008], [3.127, 9.849, 7.529], [2.432, 1.382, 3.724], [2.255, 6.355, 5.965], [6.326, 0.085, 9.088], [8.703, 5.083, 6.794], [2.703, 6.37, 3.389], [0.716, 4.266, 5.896], [10.274, 3.658, 2.365], [6.13, 2.87, 6.187], [8.99, 9.616, 5.099], [7.389, 4.107, 1.619], [8.399, 0.898, 6.815], [0.44, 4.738, 10.383], [10.447, 2.19, 10.25], [2.245, 3.351, 1.179], [6.504, 7.583, 2.562], [6.173, 3.788, 8.557], [8.139, 4.828, 9.913], [0.412, 6.173, 7.883], [8.197, 6.089, 3.555], [8.092, 8.871, 7.869], [4.864, 7.216, 4.848], [5.528, 1.999, 3.285], [2.045, 7.68, 9.349], [4.722, 4.338, 1.769], [8.47, 1.827, 1.64], [2.382, 4.575, 8.098], [5.653, 4.568, 4.178], [7.701, 1.279, 4.138], [10.043, 7.12, 5.545], [8.299, 3.565, 4.382], [3.333, 3.651, 5.899], [4.181, 7.695, 1.659], [3.955, 9.187, 10.068], [3.957, 3.503, 9.693], [10.229, 8.26, 3.074], [7.445, 7.45, 5.762], [0.616, 9.375, 0.868], [0.053, 0.435, 2.876], [2.525, 1.151, 9.441], [2.581, 9.096, 2.989], [5.648, 9.787, 1.528], [6.193, 6.196, 0.448], [5.99, 0.171, 6.364], [0.953, 2.307, 7.934], [6.586, 9.551, 4.054], [3.558, 0.92, 1.341], [2.555, 3.85, 3.679], [7.152, 6.33, 8.167], [9.377, 7.095, 9.532], [0.372, 10.391, 7.444], [3.934, 10.026, 4.799], [1.279, 9.589, 5.037], [8.815, 0.008, 9.758], [4.859, 7.905, 7.764], [7.104, 8.346, 10.219], [4.905, 5.416, 6.695], [8.365, 2.756, 8.504], [2.667, 1.299, 6.204], [8.431, 9.599, 2.135], [4.597, 1.607, 7.925], [5.915, 1.945, 0.532], [0.153, 1.719, 5.142], [0.348, 5.738, 3.62]], "Si": [[2.447, 10.292, 4.123], [7.618, 9.571, 9.237], [1.438, 5.316, 6.965], [10.086, 9.607, 2.085]], "Ti": [[1.876, 2.662, 5.202], [5.861, 6.971, 6.688]]}}, "structure_relaxed_by_dft": {"cubic_cell_side_angstrom": 10.487, "positions_angstrom": {"Al": [[7.794, 4.466, 8.173], [7.662, 6.599, 9.892], [7.456, 10.485, 5.415], [1.946, 0.729, 7.772], [10.348, 0.007, 5.748], [3.39, 8.458, 8.514], [5.778, 8.035, 0.903], [0.593, 6.502, 9.731], [4.234, 0.298, 6.457], [6.553, 2.94, 4.49]], "Hf": [[1.201, 7.442, 4.315], [9.395, 5.1, 4.891], [4.813, 8.64, 3.427], [3.815, 5.358, 4.79], [4.338, 3.678, 7.645], [4.426, 0.716, 10.075], [8.193, 8.13, 3.84], [8.978, 7.156, 7.331], [2.412, 8.441, 0.839], [9.49, 2.045, 3.399], [6.472, 5.5, 2.584], [1.475, 4.996, 2.127], [3.696, 2.551, 2.406], [6.849, 0.721, 2.219], [9.733, 1.285, 8.523], [5.815, 3.916, 0.149], [9.233, 3.521, 0.607], [1.781, 3.134, 9.679], [6.707, 1.669, 7.672]], "O": [[1.383, 6.706, 1.011], [3.118, 9.837, 7.505], [2.426, 1.401, 3.727], [2.254, 6.346, 5.964], [6.305, 0.086, 9.084], [8.704, 5.073, 6.792], [2.715, 6.393, 3.384], [0.721, 4.262, 5.894], [10.264, 3.66, 2.377], [6.103, 2.862, 6.183], [8.98, 9.599, 5.105], [7.392, 4.08, 1.615], [8.398, 0.9, 6.806], [0.436, 4.736, 10.378], [10.444, 2.184, 10.242], [2.249, 3.364, 1.181], [6.496, 7.571, 2.576], [6.169, 3.783, 8.548], [8.144, 4.825, 9.9], [0.408, 6.164, 7.881], [8.215, 6.086, 3.525], [8.055, 8.855, 7.845], [4.856, 7.22, 4.858], [5.526, 2.01, 3.277], [2.053, 7.645, 9.338], [4.721, 4.334, 1.767], [8.481, 1.821, 1.642], [2.391, 4.566, 8.097], [5.645, 4.567, 4.172], [7.7, 1.275, 4.133], [10.02, 7.115, 5.533], [8.272, 3.57, 4.366], [3.336, 3.653, 5.887], [4.183, 7.685, 1.638], [3.909, 9.217, 10.045], [3.962, 3.446, 9.694], [10.218, 8.249, 3.068], [7.441, 7.408, 5.748], [0.617, 9.364, 0.859], [0.064, 0.426, 2.886], [2.51, 1.15, 9.429], [2.585, 9.105, 2.97], [5.647, 9.771, 1.53], [6.21, 6.176, 0.467], [5.987, 0.165, 6.366], [0.954, 2.312, 7.917], [6.58, 9.535, 4.063], [3.56, 0.932, 1.345], [2.542, 3.868, 3.681], [7.141, 6.317, 8.16], [9.367, 7.097, 9.524], [0.372, 10.379, 7.441], [3.926, 10.033, 4.785], [1.271, 9.586, 5.026], [8.792, 10.484, 9.744], [4.855, 7.896, 7.774], [7.08, 8.326, 10.197], [4.911, 5.407, 6.689], [8.358, 2.754, 8.498], [2.664, 1.302, 6.196], [8.419, 9.595, 2.129], [4.589, 1.597, 7.909], [5.938, 1.937, 0.532], [0.146, 1.719, 5.144], [0.361, 5.74, 3.629]], "Si": [[2.432, 10.296, 4.107], [7.592, 9.554, 9.22], [1.44, 5.31, 6.969], [10.077, 9.599, 2.078]], "Ti": [[1.869, 2.674, 5.211], [5.851, 6.967, 6.676]]}}, "run_times": ["melt and quench on the learned potential PET-MAD-S 1.6 (with VASP's single points, to correct its pressure), 6 runs (98 to 103 atoms): 6,176 to 6,814 s each on 4 vCPUs (AMD EPYC).", "r²SCAN+rVV10 relaxation in VASP, 6 runs (98 to 103 atoms): 300 to 1,279 s each on 16 vCPUs (AMD EPYC, Intel Xeon).", "r²SCAN response to a field in VASP, 4 runs (98 to 103 atoms): 1,317 to 3,556 s each on 16 vCPUs (AMD EPYC).", "r²SCAN+rVV10 force constants in VASP, 4 runs (98 to 103 atoms): 491 to 1,099 s each on 16 vCPUs (AMD EPYC, Intel Xeon).", "r²SCAN+rVV10 elastic constants in VASP, 6 runs (98 to 103 atoms): 1,276 to 3,622 s each on 16 vCPUs (AMD EPYC, Intel Xeon).", "HSE06 levels in VASP, 4 runs (98 to 103 atoms): 130 to 322 s each on 16 vCPUs (AMD EPYC, Intel Xeon).", "r²SCAN optical spectrum in VASP, 4 runs (98 to 103 atoms): 490 to 988 s each on 16 vCPUs (AMD EPYC, Intel Xeon)."]}